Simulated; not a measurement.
{"formula": "Ag2SO4", "space_group": "I-42m", "property": "Bader charges", "method": {"name": "r²SCAN, with Bader's analysis of the density", "program": "our DFT code", "known_error": "In our tests on over 100 crystals, our DFT code's and VASP's mean charges of an element differed by 0.01 e in the median, and by about 0.3 e at most, in perchlorates, where our DFT code's match a calculation with all the electrons."}, "notes": ["A Bader charge is not an oxidation state: in a salt it's usually smaller, and in an alloy it also counts how the atoms share the space.", "Our own script averages the atoms' charges, and gives any maximum of the density on a bond between two like atoms of a non-metal or metalloid to those atoms.", "The remaining notes are on the crystal's structure and ground state.", "r²SCAN puts Cu's and Ag's filled d levels too high, so such a compound's gap is typically 0.8 to 1.5 eV too narrow, and can close."], "caution": "The crystal's structure or ground state is in some doubt; see the notes after the results.", "structure": {"cell": {"a": 5.953, "c": 5.959}, "sites": [["Ag", "4d", 0, 0.5, 0.25], ["S", "2a", 0, 0, 0], ["O", "8i", 0.1459, 0.1459, 0.141]], "relaxed_in": "r²SCAN", "starting_structure": "a calculated one from the Alexandria database"}, "values": {"mean_charges_e": {"Ag": 0.73, "S": 4.03, "O": -1.37}, "mean_basin_volumes_Å3": {"Ag": 19.7, "S": 3.5, "O": 14.9}}, "ground_state": {"method": "r²SCAN", "program": "our DFT code", "energy_above_hull_meV_per_atom": 26, "magnetic_order": "none"}, "notes_on_the_results": {"notes": ["The basins leave out 3% of the cell, where the density is under 0.001 electrons per bohr³.", "The remaining notes are on the crystal's structure and ground state.", "The crystal lies 26 meV per atom above another structure of this formula, one from the Materials Project in space group Fddd."]}, "run_times": {"this_property": ["Our DFT code, r²SCAN single point with Bader charges (7 atoms, 7×7×7 k-mesh): 12 s on 4 vCPUs (AMD EPYC)."]}}